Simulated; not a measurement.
{"formula": "TaNbPd4", "space_group": "Pmmm", "property": "optical response and colour of a metal", "method": {"name": "r²SCAN", "program": "dft", "known_error": "In our tests on 21 metals, its reflectance near 633 nm missed the measured one by 4 percentage points in the median, but by 19 to 28 in copper, TiN and AuAl₂, and in an earlier test by 38 in VN."}, "notes": ["The spectrum is that of independent particles, without local fields or spin–orbit coupling. The free electrons' damping isn't calculated, but taken as 0.1 eV. The transitions between bands are smeared by 0.1 eV, and their lifetimes, which would smooth peaks and dips, are left out.", "A reflectance is a flat surface's at normal incidence, and the colour is that of its mirror reflection in daylight. They and ε are means over polarisations. The film is free-standing and has that mean ε, and the sunlight is AM1.5G. The sphere is far smaller than the wavelength, and a value for a range is a mean over photon energy. The dip is the lowest clear local minimum from 390 to 750 nm, and its place is only rough.", "The lowest plasmon is taken as the first energy at which ε₁ rises through zero with an ε₂ under 2, or under 5 if that zero is sharp. The strongest peak of energy loss can lie far higher. Over 8 eV ε₁ often grazes zero, so the plasmon can be many eV wide, and another zero could have counted. Its energy hasn't been tested against measurement."], "values": {"unscreened_plasma_energy_of_free_electrons_eV": 5.61, "least_unscreened_plasma_energy_over_polarisations_eV": 4.0, "polarisation_of_plasmon_and_onset": "along a", "lowest_plasmon_eV": 10.64, "interband_onset_eV": null, "reflectance_percent": {"450 nm": 51, "550 nm": 51, "633 nm": 54, "650 nm": 55}, "permittivity_at_633_nm": {"ε1": 5.9, "ε2": 21}, "dip_in_reflectance": {"wavelength_nm": 520, "reflectance_percent": 50}, "interband_ε2": {"0.5 eV": 32, "0.75 eV": 25, "1 eV": 23, "1.25 eV": 27, "1.5 eV": 23, "2 eV": 21, "3 eV": 20, "5 eV": 11}, "colour_CIELAB": {"L*": 77, "a*": 2, "b*": 0, "C*": 2}, "sunlight_absorbed_by_an_opaque_piece_percent": 42, "daylight_through_a_10_nm_film_percent": 21, "width_of_hyperbolic_range_eV": 0.0, "absorption_of_a_small_sphere_in_water_um2_per_um3": {"400 to 700 nm": 11, "700 to 1350 nm": 4.9}, "mean_interband_ε2_from_800_to_2500_nm": 25}, "structure": {"cell": {"a": 2.853, "b": 3.884, "c": 8.425}, "sites": [["Ta", "1a", 0, 0, 0], ["Nb", "1h", 0.5, 0.5, 0.5], ["Pd", "2q", 0, 0, 0.3333], ["Pd", "2t", 0.5, 0.5, 0.1651]], "relaxed_in": "r²SCAN", "starting_structure": "a calculated one from the Open Quantum Materials Database"}, "ground_state": {"method": "r²SCAN", "program": "dft", "energy_above_hull_meV_per_atom": 1, "magnetic_order": "none"}, "notes_on_the_results": {"notes": ["The free electrons' plasma energy is 5.61 eV (6.6 along a, 5.9 along b and 4.0 along c). The plasmon is given for light polarised along a, where the crystal conducts best. With the transitions between bands, the lowest plasmon lies at 10.64 eV, where that polarisation's ε₁ rises through zero and ε₂, with the free electrons' part, is 1.8.", "For light polarised along a, the ε₂ of the transitions between bands is already over 1 at 0.3 eV, the lowest energy that is looked at, so no onset is given. A clear window, in which it stays under 1 just above the plasmon, is looked for only where the plasmon lies under 5 eV.", "At 633 nm, by axis, ε is −1.1 + 25i along a, −1.5 + 14i along b and 20 + 26i along c. Depending on the polarisation, it reflects 58% along a, 50% along b and 53% along c, a contrast of 8 points.", "The absorption of a small sphere of it in water has no strong, clear peak between 0.5 and 5 eV, but rises to 46 μm² per μm³ by 5 eV. The sphere's plasmon needs ε₁ near −3.5 and a small ε₂.", "From 0.97 eV to 3.57 eV, ε₁ is negative for one polarisation and positive for another. But to count as hyperbolic it has to be larger in size than ε₂ in both, and no such range is 0.05 eV wide. Within that stretch it comes nearest at 1.76 eV, where ε is −1.9 + 26i along a, −7.4 + 19i along b and 20 + 18i along c."]}, "run_times": {"this_property": ["r²SCAN single point with independent-particle optics (6 atoms, 648 k-points, 59 empty bands, k·p interpolation between the k-points): 18 min on 4 vCPUs (AMD EPYC)."]}}